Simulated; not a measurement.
{"formula": "C14H8S2", "space_group": "P2_1/c", "property": "effective masses", "method": {"name": "r²SCAN+rVV10 without spin–orbit coupling or phonons, as the bare bands' conductivity masses, averaged over each edge's carriers at 300 K", "program": "The DFT code and BoltzTraP2 26.3.1"}, "notes": ["A carrier's mass is the harmonic mean over directions.", "The distance to the next band is the least at one k-point, among the states within 0.1 eV of the edge.", "Coordinates of k are in the reciprocal axes of the conventional cell.", "The remaining notes are on the crystal's structure and ground state.", "In a crystal of molecules, the gap in r²SCAN+rVV10 was typically 35 to 45% narrower than by G₀W₀ in our tests."], "caution": "Some of these results are doubtful; see the notes after them.", "values": {"electron_mass_mₑ": 2.8, "electron_masses_by_direction_mₑ": {"at 2° from a": 1.2, "at 2° from the normal to the ab plane": 6.2, "along b": 13}, "electron_density_of_states_mass_mₑ": 5.0, "effective_density_of_conduction_states_at_300_K_per_cm3": 2.8e+20, "conduction_bottom_at": "Γ", "distance_to_the_next_conduction_band_eV": 0.0, "hole_mass_mₑ": 7.1, "hole_masses_by_direction_mₑ": {"along b": 3.0, "at 5° from the normal to the bc plane": 14, "at 5° from c": 49}, "hole_density_of_states_mass_mₑ": 8.3, "effective_density_of_valence_states_at_300_K_per_cm3": 6e+20, "valence_top_at": "zone-boundary point k = (0.5, 0, 0)", "distance_to_the_next_valence_band_eV": 0.0}, "structure": {"cell": {"a": 11.681, "b": 5.837, "c": 7.829, "beta": 105.75}, "sites": [["C", "4e", 0.0254, 0.0958, 0.4734], ["C", "4e", 0.152, 0.0905, 0.5186], ["C", "4e", 0.1943, 0.6153, 0.1106], ["C", "4e", 0.234, 0.2464, 0.4839], ["C", "4e", 0.3154, 0.6642, 0.1686], ["C", "4e", 0.3542, 0.1961, 0.54], ["C", "4e", 0.3947, 0.5073, 0.132], ["H", "4e", 0.2032, 0.0958, 0.9134], ["H", "4e", 0.3459, 0.6784, 0.7401], ["H", "4e", 0.4177, 0.1844, 0.0114], ["H", "4e", 0.4892, 0.5444, 0.1742], ["S", "4e", 0.0802, 0.7098, 0.639]], "relaxed_in": "r²SCAN+rVV10", "starting_structure": "a measured one from the Crystallography Open Database"}, "ground_state": {"method": "r²SCAN+rVV10", "program": "dft", "energy_above_hull_meV_per_atom": 160, "magnetic_order": "none"}, "notes_on_the_results": {"notes": ["The valence band comes within 0.02 eV of its top at Γ too."], "on_the_method": {"known_error": "We have no test on crystals of molecules or on bands as narrow as its holes', whose masses depend strongly on the functional, and whose real carriers often hop as small polarons."}}, "run_times": {"this_property": ["r²SCAN+rVV10 single point with band energies, 6 runs (48 atoms, 18 k-points): from 6 s (bands at 2 k-points) to 53 s (bands at 320 k-points) on 16 vCPUs (AMD EPYC), summing to 3.0 min.", "BoltzTraP2, band interpolation and Boltzmann transport (48 atoms, 5 bands, 530 irreducible k-points): 3 s on 4 vCPUs (AMD EPYC).", "Together these used 48 vCPU-minutes."]}}